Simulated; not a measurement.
{"formula": "Ag2CuRhF6", "space_group": "P2_1/c", "property": "spin–orbit splittings at the band edges", "method": {"name": "r²SCAN with spin–orbit coupling", "program": "dft", "known_error": "In our tests on 11 semiconductors with no atom heavier than tellurium, r²SCAN's split-off energies were typically 5% under the measured ones (in Carrier and Wei, arXiv:cond-mat/0403409), while its gaps are usually too narrow, and its spin splittings have had only one test against measurement (Sakano et al., arXiv:1205.3005)."}, "notes": ["The bands, and so the gap, were made self-consistent with spin–orbit coupling, with no atom moved.", "The crystal has an inversion, which with time reversal keeps every level twofold, so no band's spins are split.", "Coordinates of k are in the reciprocal axes of the conventional cell.", "The remaining notes are on the crystal's structure and ground state.", "r²SCAN puts Cu's and Ag's filled d levels too high, so such a compound's gap is typically 1 to 2 eV too narrow, and can close."], "values": {"r²SCAN_gap_without_the_coupling_eV": 0.4, "r²SCAN_gap_with_the_coupling_eV": 0.38, "valence_top_at": "zone-boundary point k = (0, 0.5, 0.5)", "conduction_bottom_at": "Γ", "valence_spin_splitting_meV": 0, "valence_spin_splitting_coefficient_α_eV_Å": 0, "conduction_spin_splitting_meV": 0, "conduction_spin_splitting_coefficient_α_eV_Å": 0}, "structure": {"cell": {"a": 5.7, "b": 5.65, "c": 9.772, "beta": 125.39}, "sites": [["Ag", "4e", 0.2386, 0.0431, 0.7483], ["Cu", "2a", 0, 0, 0], ["Rh", "2d", 0.5, 0, 0.5], ["F", "4e", 0.1694, 0.2041, 0.4561], ["F", "4e", 0.2507, 0.7121, 0.4531], ["F", "4e", 0.3422, 0.0126, 0.2531]], "relaxed_in": "r²SCAN", "starting_structure": "a calculated one from the Alexandria database"}, "ground_state": {"method": "r²SCAN", "program": "dft", "energy_above_hull_meV_per_atom": 68, "magnetic_order": "none"}, "notes_on_the_results": {"notes": ["Without the coupling, neither edge is a threefold level that lies clear of the other bands, so no split-off energy is given."]}, "run_times": {"this_property": ["r²SCAN+SOC single point with band energies (20 atoms, 75 k-points, with a search for the band edges over many further k-points): 28 s on 16 vCPUs (AMD EPYC)."]}}